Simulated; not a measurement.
{"series": "HfO2 with 4 Y on cation sites and 2 anion vacancies, in a cell of 32 formula units, as a (001) film", "what_changes": "the strain", "about": "These values are gathered from the members' own records, and the series may have further members that aren't given here. A pair of members is compared in the methods that have both. The methods disagree on it if two put it in opposite orders, each by more than any stated margin, and it's otherwise too close to tell if one is within that margin. Signs are counted likewise. A percentage is null where the mean size is within the margin. Agreement between methods doesn't show that they're right.", "quantities": [{"quantity": "the monoclinic (P2₁/c) phase's energy over that of the polar phase in the film's named orientation, in meV per formula unit"}, {"quantity": "the tetragonal (P4₂/nmc) phase's energy over that of the polar phase in the film's named orientation, in meV per formula unit"}, {"quantity": "the best-oriented polar phase's energy over that of the polar phase in the film's named orientation, in meV per formula unit"}, {"quantity": "the polar phase's gap, in eV", "methods_and_checks": ["DFT, from structures that the learned potential PET-MAD proposed. Each semilocal functional has its own relaxations, and any other method is a single point on those of r²SCAN+rVV10. A film is a bulk cell, strained from its own composition's stress-free polar phase. The gap counts a defect's level. The nearest checks against measurements follow. The HSE06 gap, against a film of Hf0.5Zr0.5O2: 6% too high on 1 value (mark 10%). This met our marks."], "agreement": {"margin": 0.03, "all methods": {"on_each_pair's_order": {"agree": 3, "disagree": 0}}, "PBEsol against r²SCAN+rVV10": {"on_each_pair's_order": {"agree": 3, "disagree": 0}, "mean_difference": -0.443, "mean_absolute_difference_as_percent_of_the_mean_size": 10.3}, "LDA against r²SCAN+rVV10": {"on_each_pair's_order": {"agree": 3, "disagree": 0}, "mean_difference": -0.467, "mean_absolute_difference_as_percent_of_the_mean_size": 10.9}, "HSE06 against r²SCAN+rVV10": {"on_each_pair's_order": {"agree": 3, "disagree": 0}, "mean_difference": 1.15, "mean_absolute_difference_as_percent_of_the_mean_size": 26.7}, "r²SCAN against r²SCAN+rVV10": {"on_each_pair's_order": {"agree": 1, "disagree": 0}, "mean_difference": 0.055, "mean_absolute_difference_as_percent_of_the_mean_size": 1.3}}}, {"quantity": "the barrier to uniform reversal by the tetragonal structure, in meV per formula unit"}, {"quantity": "the barrier to uniform reversal across the cation planes, in meV per formula unit"}, {"quantity": "the barrier on the lowest free path found, in meV per formula unit"}, {"quantity": "the polarisation that reverses by the tetragonal structure, in μC/cm²", "methods_and_checks": ["DFT, from structures that the learned potential PET-MAD proposed. Each semilocal functional has its own relaxations, and any other method is a single point on those of r²SCAN+rVV10. A film is a bulk cell, strained from its own composition's stress-free polar phase. The nearest checks against measurements follow, for r²SCAN+rVV10. The polarisation by the tetragonal route, against spontaneous ones inferred from Y-doped HfO2 films: 12% off on 3 values (mark 20%). This met our marks. That polarisation, against √3 times the remanent one of (111) HfO2 films with Ce, Y or Zr: 2.1 times as large on 5 values (mark 20%); the changes are 46% off; 2 of 2 go the right way. This missed our marks. A remanent value counts only the part of a film that is polar and switches."], "agreement": {"margin": 0.3, "all methods": {"on_each_pair's_order": {"agree": 1, "disagree": 0}}, "r²SCAN against r²SCAN+rVV10": {"on_each_pair's_order": {"agree": 1, "disagree": 0}, "mean_difference": -0.45, "mean_absolute_difference_as_percent_of_the_mean_size": 1.1}, "PBEsol against r²SCAN+rVV10": {"on_each_pair's_order": {"agree": 1, "disagree": 0}, "mean_difference": 0.5, "mean_absolute_difference_as_percent_of_the_mean_size": 1.3}}}, {"quantity": "the polarisation that reverses across the cation planes, in μC/cm²", "methods_and_checks": ["DFT, from structures that the learned potential PET-MAD proposed. Each semilocal functional has its own relaxations, and any other method is a single point on those of r²SCAN+rVV10. A film is a bulk cell, strained from its own composition's stress-free polar phase. The nearest checks against measurements follow, for r²SCAN+rVV10. The polarisation by the tetragonal route, against spontaneous ones inferred from Y-doped HfO2 films: 12% off on 3 values (mark 20%). This met our marks. That polarisation, against √3 times the remanent one of (111) HfO2 films with Ce, Y or Zr: 2.1 times as large on 5 values (mark 20%); the changes are 46% off; 2 of 2 go the right way. This missed our marks. A remanent value counts only the part of a film that is polar and switches."], "agreement": {"margin": 0.3, "all methods": {"on_each_pair's_order": {"agree": 1, "disagree": 2}}, "PBEsol against r²SCAN+rVV10": {"on_each_pair's_order": {"agree": 2, "disagree": 1}, "mean_difference": 1.13, "mean_absolute_difference_as_percent_of_the_mean_size": 2.0}, "LDA against r²SCAN+rVV10": {"on_each_pair's_order": {"agree": 2, "disagree": 1}, "mean_difference": 0.567}, "r²SCAN against r²SCAN+rVV10": {"on_each_pair's_order": {"agree": 1, "disagree": 0}, "mean_difference": 0.15, "mean_absolute_difference_as_percent_of_the_mean_size": 0.2}}}]}